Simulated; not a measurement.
{"formula": "MgHg2S3", "space_group": "Imm2", "property": "point defect", "of": {"defect": "Hg on Mg's site"}, "method": {"name": "DD-RSH-CAM supercell at one k-point, with the atoms held where r²SCAN+rVV10 left them after a search in PBEsol, and corrected for its size", "program": "VASP 6.6.1, with our DFT code for the band gap and the permittivities, and pydefect 0.10.1 for the correction"}, "notes": ["Charges from +2 to −2 were calculated, in a supercell of 48 atoms whose images lie 10.1 Å apart. There, at one mean-value k-point, away from Γ, VASP relaxed 16 defect structures with PBEsol, and then, with r²SCAN+rVV10, the best at each charge that the defect held. A relaxation stops, often at its first step in the second functional, once it is predicted to gain under 4 meV more in the first or 8 meV in the second, and that gain is counted. One that runs out of steps may have up to 50 meV left. The size correction (after Kumagai and Oba) uses a static permittivity of 13.0 to 15.6 by axis.", "An electron that might trap itself beside it wasn't sought. This Hg has no valence electron left to give once the defect's charge is 0, so at +2 the further holes are on the host's atoms. Only the nearest neighbours are listed, so longer bonds may be left out.", "The remaining notes are on the crystal's structure and ground state.", "Without spin–orbit coupling, a narrow gap in r²SCAN+rVV10 of a compound of Sb, Te, Hg or Tl can be too wide as well as too narrow."], "caution": "Some of these results are doubtful; see the notes after them.", "structure": {"cell": {"a": 4.125, "b": 12.313, "c": 5.781}, "sites": [["Mg", "2a", 0, 0, 0], ["Hg", "4d", 0, 0.3348, 0.0057], ["S", "2b", 0, 0.5, 0.2739], ["S", "4d", 0, 0.161, 0.2455]], "relaxed_in": "r²SCAN+rVV10", "starting_structure": "a calculated one from the Alexandria database"}, "values": {"host_band_gap_eV": 1.96, "stable_charges": [2, 0], "further_charges_may_be_stable": true, "transition_levels": [{"charges": "+2/0", "above_valence_band_eV": 0.4, "below_conduction_band_eV": 1.56}]}, "ground_state": {"method": "r²SCAN+rVV10", "program": "our DFT code", "energy_above_hull_meV_per_atom": 54, "magnetic_order": "none"}, "notes_on_the_results": {"notes": ["VASP then ran DD-RSH-CAM on two of the defect's structures and on the perfect cell, with the atoms held. Those are the states that were stable in r²SCAN or might become so, and the hybrid hasn't tested any other charge. The valence-band top is the perfect cell's highest level, moved by r²SCAN's step from its k-point to the true top, and the gap of 2.0 eV is DD-RSH-CAM's by our DFT code. These values leave out spin–orbit coupling, which narrows the ground state's gap by 0.02 eV. DD-RSH-CAM's share of exact exchange falls from 100% at short range to 15% at long range, which is the inverse of the crystal's electronic permittivity, and is half way between at 0.4 Å.", "As the Fermi level rises through the gap, the defect's charge goes from +2 to 0. (+2/0) lies 0.40 eV above the valence-band top and 1.56 eV below the conduction-band bottom. It takes more than one electron at once, and there the charge +1 lies at most 0.40 eV higher (which is what a free hole adds to the charge of 0), so the size of any negative U isn't known. No negative state was found to be stable in the gap.", "Counting from the valence-band top, the study from r²SCAN+rVV10's energies, in HSE06's gap of 1.5 eV, has (+2/0) at 0.09 eV. That puts (+2/0) 1.45 eV below HSE06's conduction-band bottom.", "At a charge of 0, it has 4 S at 2.56 Å, where Mg had 4 S at 2.44 Å. At a charge of +2, it has 3 S at 2.38 to 2.84 Å, where Mg had 4 S at 2.44 Å (of which 1 S is now 3.05 Å away), and lies 1.1 Å off the site, and 2 S atoms have moved 0.8 to 1.1 Å off their sites, and two S have formed a bond of 2.10 Å.", "Another form of this crystal is 1 meV per atom lower, so this one may be unstable to a distortion that this supercell can't hold."], "on_the_method": {"known_error": "This sort of defect wasn't checked systematically, but donors' levels deeper than 0.1 eV were 0.4 eV from measured ones on average, and anion vacancies' 0.2 eV."}}, "run_times": {"this_property": ["Our DFT code, r²SCAN DFPT permittivity and Born charges with their ground state (6 atoms, 144 k-points, 972-point k-mesh for the density and further k-points of its own for the field's response): 2.5 min on 4 vCPUs (Intel Xeon 6975P-C).", "Our DFT code, RPA@r²SCAN dielectric matrix at one q-point with its ground state (6 atoms, 9 k-points, 1,318 empty bands, 150 eV screening cutoff): 16 s on 16 vCPUs (AMD EPYC).", "Our DFT code, DD-RSH-CAM single point (6 atoms, 135 k-points): 29 s on 16 vCPUs (AMD EPYC).", "Our DFT code, r²SCAN single point, 2 runs (6 atoms): 4 s (64 k-points) and 12 s (243 k-points) on 4 vCPUs (Intel Xeon 6975P-C).", "Our DFT code, r²SCAN single point with band energies (6 atoms, 144 k-points, bands at 162 k-points): 7 s on 16 vCPUs (AMD EPYC).", "Our DFT code, r²SCAN single point with band energies (6 atoms, 144 k-points, bands at 4 k-points): 7 s on 4 vCPUs (Intel Xeon Platinum 8488C).", "Our DFT code, HSE06 single point (6 atoms, 135 k-points): 48 s on 16 vCPUs (AMD EPYC).", "Our DFT code, r²SCAN single point with band energies (6 atoms, 135 k-points, bands at 4 k-points): 10 s on 4 vCPUs (AMD EPYC).", "Our DFT code, r²SCAN DFPT Γ-point phonons, permittivity and Born charges with their ground state (6 atoms, 144 k-points, 972-point k-mesh for the density and further k-points of its own for the field's response): 58 s on 16 vCPUs (AMD EPYC).", "pydefect, finite-size charge corrections, 15 runs: 2 to 3 s each on 4 vCPUs (AMD EPYC), summing to 41 s.", "Its runs, timed or not, include those on the perfect crystal, and the semilocal search for the defect's structures."]}}